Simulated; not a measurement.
{"formula": "MnS2", "space_group": "P6_3mc", "property": "one free layer's structure and bands, and the energy to peel it off the crystal", "method": {"name": "r²SCAN+rVV10, with HSE06 for the gap that is marked so", "program": "dft", "known_error": "Layers with moments or a Hubbard U are all but untested against measurement, and in our tests of r²SCAN+rVV10 on others its exfoliation energies lay within the wide scatter of measurements for three crystals and 35% under the one measurement for a fourth, the gaps of 11 monolayers were on average a fifth narrower than tunnelling spectra give on a substrate (which itself narrows them), and the ionisation energies of three dichalcogenides were within 0.15 eV of the usual values on a substrate, so that with the narrow gaps their affinities came out 0.4 to 0.6 eV too large, while wide-gap BN's ionisation energy was 1.5 eV too small. Those tests were all without HSE06."}, "notes": ["The gap is called direct or indirect in the zone of the layer's magnetic cell.", "The layer's values leave out spin–orbit coupling.", "The free layer keeps the order of spins that it has within the crystal, and no other was tried.", "The crystal's spins or orbitals distort it. The bulk structure given here averages that out, but the layer keeps it, and its strain and contacts are counted from the distorted crystal.", "The shortest contact between the crystal's layers is S–S.", "The layer was relaxed with about 14 Å of vacuum between its images, keeping its symmetry, and wasn't tested for distortions or unstable vibrations. Its cell is converged to about 0.3% by its stress, with any steps made between relaxations in fixed cells.", "The space group and the ground state are the bulk crystal's, as are the sizes of the errors in the later notes, though their warnings about the method hold for the layer too.", "The remaining notes are on the crystal's structure and ground state.", "Without a U, the gap in r²SCAN+rVV10 of a compound with moments on an open d shell can be several times too narrow.", "r²SCAN+rVV10 can choose the wrong magnetic order, or give one to a crystal that really has none."], "caution": "Some of these results are doubtful; see the notes after them.", "structure": {"free_layer": {"layer_group_in_its_standard_setting": "p2_1/m11", "cell": {"a": 3.339, "b": 11.477, "gamma": 90.0}, "columns": ["element", "x", "y", "height_Å", "moment_within_its_sphere_μB"], "atoms": [["Mn", 0.25, 0.3728, -0.007, 2.92], ["Mn", 0.25, 0.8728, -0.007, -2.92], ["Mn", 0.75, 0.1272, 0.007, -2.92], ["Mn", 0.75, 0.6272, 0.007, 2.92], ["S", 0.75, 0.2922, -1.351, -0.02], ["S", 0.75, 0.7922, -1.351, 0.02], ["S", 0.25, 0.0423, -1.299, 0.12], ["S", 0.25, 0.5423, -1.299, -0.12], ["S", 0.75, 0.4577, 1.299, -0.12], ["S", 0.75, 0.9577, 1.299, 0.12], ["S", 0.25, 0.2078, 1.351, 0.02], ["S", 0.25, 0.7078, 1.351, -0.02]], "relaxed_in": "r²SCAN+rVV10"}, "bulk_crystal": {"cell": {"a": 3.333, "c": 11.402}, "sites": [["Mn", "2b", "1/3", "2/3", 0], ["S", "2a", 0, 0, 0.116], ["S", "2b", "1/3", "2/3", 0.3843]], "relaxed_in": "r²SCAN+rVV10", "starting_structure": "a calculated one from the Open Quantum Materials Database"}}, "values": {"exfoliation_energy_meV_per_Å2": 19.6, "exfoliation_energy_meV_per_atom": 63, "layer_band_gap_eV": 0.61, "layer_gap_is_direct": true, "layer_valence_top_at": "Γ", "layer_conduction_bottom_at": "Γ", "layer_band_gap_hse06_eV": 0.96, "layer_ionisation_energy_eV": 5.94, "layer_electron_affinity_eV": 5.33, "layer_magnetic_order": "antiferromagnetic", "layer_thickness_between_outermost_nuclei_Å": 2.7, "layer_strain_when_freed_percent": {"least": -0.3, "greatest": -0.2}, "layer_spacing_in_the_crystal_Å": 5.7, "shortest_contact_between_layers_Å": 3.58}, "ground_state": {"method": "r²SCAN+rVV10", "program": "dft", "energy_above_hull_meV_per_atom": 0, "magnetic_order": "antiferromagnetic", "kind_of_order_is_decided_in_this_method": false}, "notes_on_the_results": {"notes": ["Where the edges lie is less sure than the gap, since other valleys may come close.", "In HSE06, by the DFT code, at the same positions and without spin–orbit coupling, the layer's gap is 0.96 eV. The crystal's gap in HSE06 is 0.72 eV.", "The cell given is the layer's magnetic one, with 2 times the area of its chemical cell.", "The remaining notes are on the crystal's structure and ground state.", "A non-collinear magnetic order, of which none was calculated, is likely to be lower.", "In its magnetic order, a distortion strains the crystal by up to 0.4% and shifts atoms by up to 0.03 Å, which is averaged out in the structure that is given."]}, "run_times": {"this_property": ["r²SCAN+rVV10 single point, 7 runs (spin-polarised): from 9 s (12 atoms, 27 k-points, cell with vacuum) to 51 s (24 atoms, 108 k-points) on 16 vCPUs, summing to 3.0 min.", "r²SCAN+rVV10 relaxation in a fixed cell, 4 runs (12 atoms, 27 k-points, spin-polarised, cell with vacuum, 4 steps): 7 to 15 s each on 16 vCPUs, summing to 47 s.", "r²SCAN+rVV10 single point with band energies, 2 runs (12 atoms, 27 k-points, spin-polarised, cell with vacuum): 18 s (bands at 39 k-points) and 35 s (bands at 81 k-points) on 16 vCPUs.", "HSE06 single point with band energies, 3 runs (spin-polarised): from 20 s (12 atoms, 10 k-points, bands at 4 k-points, cell with vacuum) to 3.5 min (24 atoms, 24 k-points, bands at 3 k-points) on 16 vCPUs, summing to 4.5 min.", "HSE06 single point with band energies (24 atoms, 24 k-points, bands at 3 k-points, spin-polarised): 2.8 min on 32 vCPUs (Intel Xeon).", "PBEsol+U single point, 12 runs (6 k-points, spin-polarised): from 7 s (24 atoms) to 15 s (12 atoms, cell with vacuum) on 4 vCPUs, summing to 2.1 min.", "PBEsol+U search for the lowest filling of the orbitals, 2 runs (6 k-points, spin-polarised, light settings): 16 s (24 atoms) and 33 s (12 atoms, cell with vacuum) on 4 vCPUs.", "Together these used 4.1 vCPU-hours."]}}